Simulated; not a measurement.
{"formula": "Nb6W2Mo", "space_group": "C2/m", "property": "optical response and colour of a metal", "method": {"name": "r²SCAN", "program": "dft", "known_error": "In our tests on 21 metals, its reflectance near 633 nm missed the measured one by 4 percentage points in the median, but by 19 to 28 in copper, TiN and AuAl₂, and in an earlier test by 38 in VN."}, "notes": ["The spectrum is that of independent particles, without local fields or spin–orbit coupling. The free electrons' damping isn't calculated, but taken as 0.1 eV. The transitions between bands are smeared by 0.1 eV, and their lifetimes, which would smooth peaks and dips, are left out.", "A reflectance is a flat surface's at normal incidence, and the colour is that of its mirror reflection in daylight. They and ε are means over polarisations. The film is free-standing and has that mean ε, and the sunlight is AM1.5G. The sphere is far smaller than the wavelength, and a value for a range is a mean over photon energy.", "The lowest plasmon is taken as the first energy at which ε₁ rises through zero with an ε₂ under 2, or under 5 if that zero is sharp. The strongest peak of energy loss can lie far higher. Over 8 eV ε₁ often grazes zero, so the plasmon can be many eV wide, and another zero could have counted. Its energy hasn't been tested against measurement."], "structure": {"cell": {"a": 10.254, "b": 3.233, "c": 9.774, "beta": 107.79}, "sites": [["Nb", "4i", 0.002, 0, 0.3302], ["Nb", "4i", 0.3301, 0, 0.4405], ["Nb", "4i", 0.3334, 0, 0.1096], ["W", "4i", 0.3368, 0, 0.7829], ["Mo", "2a", 0, 0, 0]], "relaxed_in": "r²SCAN", "starting_structure": "a calculated one from the Alexandria database"}, "values": {"unscreened_plasma_energy_of_free_electrons_eV": 7.15, "least_unscreened_plasma_energy_over_polarisations_eV": 6.54, "polarisation_of_plasmon_and_onset": "in the direction in which the crystal conducts best", "lowest_plasmon_eV": 10.58, "interband_onset_eV": null, "reflectance_percent": {"450 nm": 59, "550 nm": 58, "633 nm": 60, "650 nm": 60}, "permittivity_at_633_nm": {"ε1": -4.0, "ε2": 25}, "interband_ε2": {"0.5 eV": 70, "0.75 eV": 36, "1 eV": 25, "1.25 eV": 22, "1.5 eV": 22, "2 eV": 24, "3 eV": 19, "5 eV": 23}, "plasmonic_quality_−ε1/ε2_at_633_nm": 0.16, "colour_CIELAB": {"L*": 81, "a*": 2, "b*": 0, "C*": 2}, "sunlight_absorbed_by_an_opaque_piece_percent": 32, "daylight_through_a_10_nm_film_percent": 18, "width_of_hyperbolic_range_eV": 0.0, "absorption_of_a_small_sphere_in_water_um2_per_um3": {"400 to 700 nm": 12, "700 to 1350 nm": 4.2}, "mean_interband_ε2_from_800_to_2500_nm": 31}, "ground_state": {"method": "r²SCAN", "program": "dft", "energy_above_hull_meV_per_atom": 27, "magnetic_order": "none"}, "notes_on_the_results": {"notes": ["The free electrons' plasma energy is 7.15 eV (7.9 along b, 6.9 nearly perpendicular to the bc plane and 6.5 at 3° from c). The plasmon is given for light polarised in the direction in which the crystal conducts best. That polarisation's ε₁ first rises through zero at 3.78 eV, but with an ε₂ of 15 that is too damped to count as a plasmon. The lowest zero that is sharp, or has little loss, is the plasmon at 10.58 eV.", "Up to 8 eV, the mean ε₂ of the transitions between bands has a local peak of 24 at 4.9 eV. For light polarised in the direction in which the crystal conducts best, the ε₂ of the transitions between bands is already over 1 at 0.3 eV, the lowest energy that is looked at, so no onset is given. A clear window, in which it stays under 1 just above the plasmon, is looked for only where the plasmon lies under 5 eV.", "Between 0.5 and 5 eV, a small sphere of it in water absorbs with its most prominent peak at 3.85 eV, where its cross-section for each volume is 25 μm² per μm³ and ε is 0.03 + 15i for the polarisation that absorbs most. The sphere's plasmon needs ε₁ near −3.5 and a small ε₂.", "From 3.70 eV to 3.84 eV, ε₁ is negative for one polarisation and positive for another, and that is the widest of several such stretches. But to count as hyperbolic it has to be larger in size than ε₂ in both, and no such range is 0.05 eV wide. Within that stretch it comes nearest at 3.75 eV, where ε is −0.50 + 16i at 35° from c and 0.50 + 15i at 17° from a."]}, "run_times": {"this_property": ["r²SCAN single point with independent-particle optics (9 atoms, 432 k-points, 154 bands, k·p interpolation between the k-points): 4.2 min on 4 vCPUs (AMD EPYC)."]}}